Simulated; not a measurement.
{"formula": "AsP3", "space_group": "Pm", "property": "one free layer's structure and bands, and the energy to peel it off the crystal", "method": {"name": "r²SCAN+rVV10, with HSE06 for the gap that is marked so", "program": "dft", "known_error": "In our tests its exfoliation energies lay within the wide scatter of measurements for three crystals and 35% under the one measurement for a fourth, the gaps of 11 monolayers were on average a fifth narrower than tunnelling spectra give on a substrate (which itself narrows them), and the ionisation energies of three dichalcogenides were within 0.15 eV of the usual values on a substrate, so that with the narrow gaps their affinities came out 0.4 to 0.6 eV too large, while wide-gap BN's ionisation energy was 1.5 eV too small. Those tests were all without HSE06."}, "notes": ["A layer's two faces differ, and the crystal's layers all point one way, so the free layer's energy includes that of the field across it, which the crystal lacks.", "The layer is polar, so its ionisation energies and affinities are for its lower face and then its upper one, by the heights in its structure.", "The layer's values leave out spin–orbit coupling.", "The layer was relaxed with about 14 Å of vacuum between its images, keeping its symmetry, and wasn't tested for distortions or unstable vibrations. Its cell is converged to about 0.3% by its stress, with any steps made between relaxations in fixed cells.", "The space group and the ground state are the bulk crystal's, as are the sizes of the errors in the later notes, though their warnings about the method hold for the layer too."], "caution": "Some of these results are doubtful; see the notes after them.", "values": {"exfoliation_energy_meV_per_Å2": 23.5, "exfoliation_energy_meV_per_atom": 91, "exfoliation_energy_from_a_better_stacking_meV_per_Å2": 25.7, "layer_band_gap_eV": 1.04, "layer_gap_is_direct": true, "layer_valence_top_at": "Γ", "layer_conduction_bottom_at": "Γ", "layer_band_gap_hse06_eV": 1.51, "layer_ionisation_energy_eV": [5.28, 4.97], "layer_electron_affinity_eV": [4.24, 3.94], "layer_step_in_vacuum_level_eV": 0.3, "layer_magnetic_order": "none", "layer_thickness_between_outermost_nuclei_Å": 2.22, "layer_strain_when_freed_percent": {"least": -0.3, "greatest": 1.6}, "layer_spacing_in_the_crystal_Å": 5.48, "shortest_contact_between_layers_Å": 3.4}, "structure": {"free_layer": {"layer_group_in_its_standard_setting": "pm11", "cell": {"a": 3.368, "b": 4.641, "gamma": 90.0}, "columns": ["element", "x", "y", "height_Å"], "atoms": [["As", 0.0, 0.0925, 1.111], ["P", 0.0, 0.9079, -1.111], ["P", 0.5, 0.5928, -1.101], ["P", 0.5, 0.4351, 1.004]], "relaxed_in": "r²SCAN+rVV10"}, "bulk_crystal": {"cell": {"a": 4.569, "b": 3.377, "c": 5.617, "beta": 102.8}, "sites": [["As", "1a", 0, 0, 0], ["P", "1a", 0.286, 0, 0.4107], ["P", "1b", 0.6062, 0.5, 0.4066], ["P", "1b", 0.6556, 0.5, 0.0192]], "relaxed_in": "r²SCAN+rVV10", "starting_structure": "a calculated one from the Alexandria database"}}, "ground_state": {"method": "r²SCAN+rVV10", "program": "dft", "energy_above_hull_meV_per_atom": 38, "magnetic_order": "none"}, "notes_on_the_results": {"notes": ["By an estimate from runs of rigid layers, the crystal would gain 2.1 meV/Å² by sliding its layers to another stacking.", "Where the edges lie is less sure than the gap, since other valleys may come close.", "In HSE06, by the DFT code, at the same positions and without spin–orbit coupling or a dipole correction, the layer's gap is 1.51 eV, direct or nearly so. The crystal's gap in HSE06 is 0.56 eV.", "The shortest contact between the crystal's layers is P–P, which may be partly a chemical bond, unlike those in the van der Waals crystals of our tests.", "The remaining notes are on the crystal's structure and ground state.", "In r²SCAN+rVV10, a gap as narrow as this crystal's is often half the real one, or less."]}, "run_times": {"this_property": ["r²SCAN+rVV10 single point, 7 runs (4 atoms): from 4 s (35 k-points, cell with vacuum) to 10 s (441 k-points) on 4 vCPUs, summing to 51 s.", "r²SCAN+rVV10 relaxation in a fixed cell, 4 runs (4 atoms, 63 k-points, cell with vacuum): from 8 s (5 steps) to 8 s (6 steps) on 4 vCPUs (AMD EPYC), summing to 32 s.", "r²SCAN+rVV10 single point with band energies, 2 runs (4 atoms, 35 k-points, cell with vacuum): 6 s (bands at 11 k-points) and 14 s (bands at 84 k-points) on 4 vCPUs (AMD EPYC).", "HSE06 single point with band energies, 3 runs (4 atoms): from 9 s (70 k-points, bands at 4 k-points) to 14 s (160 k-points, bands at 4 k-points) on 16 vCPUs (AMD EPYC), summing to 35 s.", "Together these used 16 vCPU-minutes."]}}